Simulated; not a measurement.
{"formula": "C10H6Cl6HgN2", "space_group": "P-4b2", "property": "electric field gradients and quadrupole couplings", "method": {"name": "r²SCAN+rVV10", "program": "dft", "known_error": "These runs use's own PAW data, which differ from the ground state's."}, "notes": ["The gradients are for atoms at rest. Vzz is the tensor's principal value of largest size. A coupling is the size of eQVzz/h, for the isotope's tabulated quadrupole moment Q (Stone, IAEA, INDC(NDS)-0833, 2021). A site's number counts its element's sites in the structure's order.", "Spin–orbit coupling is left out, which can move the gradients at and beside Hg. In our tests it moved some heavy elements' by next to nothing, and Bi's in Bi₂Se₃ by over half.", "We haven't compared a gradient at Hg with measurement, so the known error doesn't cover it.", "Our tests had no ²H, and no ¹⁴N in a molecule. Where water or a CH₃, NH₃ or NH₄ group turns, a measured coupling is an average, and can be far smaller.", "The remaining notes are on the crystal's structure and ground state.", "The gap in r²SCAN+rVV10 is typically 20 to 30% too narrow, by our tests."], "caution": "Some of these results are doubtful; see the notes after them.", "values": {"sites": {"Hg": {"Vzz_1e21_V_per_m2": -12.6, "asymmetry": 0.06, "Vzz_axis": "at right angles to c (towards a neighbouring N)", "isotope": "201Hg", "quadrupole_coupling_size_MHz": 118, "highest_NQR_line_MHz": 58.9}, "C1": {"Vzz_1e21_V_per_m2": 3.54, "asymmetry": 0.36}, "C2": {"Vzz_1e21_V_per_m2": 2.74, "asymmetry": 0.87}, "C3": {"Vzz_1e21_V_per_m2": -3.48, "asymmetry": 0.41}, "N": {"Vzz_1e21_V_per_m2": -6.61, "asymmetry": 0.25, "isotope": "14N", "quadrupole_coupling_size_MHz": 3.27, "highest_NQR_line_MHz": 2.66}, "H1": {"Vzz_1e21_V_per_m2": 2.64, "asymmetry": 0.07, "isotope": "2H", "quadrupole_coupling_size_MHz": 0.182, "highest_NQR_line_MHz": 0.14}, "H2": {"Vzz_1e21_V_per_m2": 2.62, "asymmetry": 0.09, "isotope": "2H", "quadrupole_coupling_size_MHz": 0.181, "highest_NQR_line_MHz": 0.14}, "Cl1": {"Vzz_1e21_V_per_m2": -8.25, "asymmetry": 0.16, "isotope": "35Cl", "quadrupole_coupling_size_MHz": 16.3, "highest_NQR_line_MHz": 8.18}, "Cl2": {"Vzz_1e21_V_per_m2": 36.4, "asymmetry": 0.12, "isotope": "35Cl", "quadrupole_coupling_size_MHz": 72.0, "highest_NQR_line_MHz": 36.1}}}, "structure": {"cell": {"a": 13.996, "c": 3.772}, "sites": [["Hg", "2c", 0, 0.5, 0], ["C", "4g", 0.2403, 0.7403, 0], ["C", "8i", 0.0983, 0.292, 0.1089], ["C", "8i", 0.1673, 0.2208, 0.1125], ["N", "4g", 0.38, 0.88, 0], ["H", "4g", 0.1857, 0.6857, 0], ["H", "8i", 0.0256, 0.2792, 0.1963], ["Cl", "4h", 0.0962, 0.5962, 0.5], ["Cl", "8i", 0.1079, 0.8631, 0.7416]], "relaxed_in": "r²SCAN+rVV10", "starting_structure": "a measured one from the Crystallography Open Database"}, "ground_state": {"method": "r²SCAN+rVV10", "program": "dft", "energy_above_hull_meV_per_atom": 241, "magnetic_order": "none"}, "notes_on_the_results": {"notes": ["Among the atoms of Hg, Vzz lies along 2 different directions.", "Where the asymmetry is near 1, Vzz's sign and axis say little."]}, "run_times": {"this_property": ["r²SCAN+rVV10 single point with electric field gradients (50 atoms, 56 k-points): 84 s on 4 vCPUs (Intel Xeon)."]}}